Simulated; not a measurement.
{"formula": "Li2Mn2Si4O11", "space_group": "P-1", "property": "Bader charges", "method": {"name": "r²SCAN+U (U = 1.7 eV on Mn), with Bader's analysis of the density", "program": "our DFT code", "known_error": "In our tests on over 100 crystals, our DFT code's and VASP's mean charges of an element differed by 0.01 e in the median, and by about 0.3 e at most, in perchlorates, where our DFT code's match a calculation with all the electrons."}, "notes": ["Sites are numbered by element in the order of the structure's list, and are given only where an element's atoms differ by 0.05 e or more.", "A Bader charge is not an oxidation state: in a salt it's usually smaller, and in an alloy it also counts how the atoms share the space.", "Our own script averages the atoms' charges, and gives any maximum of the density on a bond between two like atoms of a non-metal or metalloid to those atoms.", "The remaining notes are on the crystal's structure and ground state.", "In our tests on oxides of divalent Mn or Ni, the gap in r²SCAN with a U was mostly too narrow, by up to 1.8 eV.", "r²SCAN+U can choose the wrong magnetic order, or give one to a crystal that really has none."], "caution": "The crystal's structure or ground state is in some doubt; see the notes after the results.", "structure": {"cell": {"a": 6.986, "b": 7.52, "c": 8.846, "alpha": 100.18, "beta": 100.77, "gamma": 103.27}, "sites": [["Li", "2i", 0.1005, 0.2886, 0.1955], ["Li", "2i", 0.3793, 0.766, 0.846], ["Mn", "2i", 0.1264, 0.882, 0.603], ["Mn", "2i", 0.3826, 0.1296, 0.3912], ["Si", "2i", 0.0289, 0.7252, 0.2274], ["Si", "2i", 0.2553, 0.1124, 0.9672], ["Si", "2i", 0.2596, 0.4716, 0.6028], ["Si", "2i", 0.4651, 0.7307, 0.2284], ["O", "2i", 0.0841, 0.9114, 0.3665], ["O", "2i", 0.0997, 0.2441, 0.935], ["O", "2i", 0.0968, 0.4544, 0.7181], ["O", "2i", 0.1767, 0.9073, 0.8502], ["O", "2i", 0.1793, 0.315, 0.4392], ["O", "2i", 0.2204, 0.6596, 0.183], ["O", "2i", 0.3078, 0.1285, 0.1525], ["O", "2i", 0.3167, 0.6892, 0.5969], ["O", "2i", 0.4389, 0.0837, 0.6316], ["O", "2i", 0.4605, 0.4416, 0.7159], ["O", "2i", 0.4716, 0.2296, 0.9339]], "relaxed_in": "r²SCAN+U (U = 1.7 eV on Mn)", "starting_structure": "a calculated one from the Materials Project"}, "values": {"mean_charges_e": {"Li": 0.92, "Mn": 1.57, "Si": 3.33, "O": -1.66}, "charges_of_unlike_sites_e": {"O1": -1.61, "O2": -1.7, "O3": -1.7, "O4": -1.65, "O5": -1.63, "O6": -1.69, "O7": -1.65, "O8": -1.62, "O9": -1.61, "O10": -1.7, "O11": -1.71}, "mean_basin_volumes_Å3": {"Li": 3.5, "Mn": 10.1, "Si": 2.8, "O": 16.2}}, "ground_state": {"method": "r²SCAN+U", "program": "our DFT code", "energy_above_hull_meV_per_atom": 9, "magnetic_order": "antiferromagnetic", "kind_of_order_is_decided_in_this_method": false}, "notes_on_the_results": {"notes": ["The remaining notes are on the crystal's structure and ground state.", "Learned potentials relaxed some other structures of this formula and put them higher, and DFT didn't calculate them, so one may still be lower.", "The magnetic order is undecided, since the lowest states are too close to rank with confidence.", "The gap depends on the order: in r²SCAN+U and on the same k-points, another state, with a net moment of 5.0 μB per formula unit, has a gap that is 0.09 eV narrower."]}, "run_times": {"this_property": ["Our DFT code, r²SCAN+U single point with Bader charges (38 atoms, 112 k-points, spin-polarised): 5.3 min on 16 vCPUs (Intel Xeon)."]}}